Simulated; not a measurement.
{"formula": "Rb2LiBS3", "space_group": "C2", "property": "refractive index and optical absorption", "method": {"name": "r²SCAN+rVV10 by independent particles, moved to HSE06's gap, without excitons, local fields, phonons or spin–orbit coupling", "program": "dft", "known_error": "In our tests on 54 crystals with direct gaps over 1.2 eV, it missed the refractive index measured below the gap by 3% on average, while Abbe numbers were about a quarter too high, and absorption near the edge was often only half the measured."}, "notes": ["Local fields, which are strong in a molecule or a molecular ion, would lower the index most along its bonds, and can halve the birefringence.", "Coordinates of k are in the reciprocal axes of the conventional cell.", "The remaining notes are on the crystal's structure and ground state.", "The gap in r²SCAN+rVV10 is typically 20 to 30% too narrow, by our tests."], "structure": {"cell": {"a": 10.69, "b": 7.491, "c": 9.067, "beta": 105.86}, "sites": [["Rb", "2a", 0, 0, 0], ["Rb", "2b", 0, 0.2115, 0.5], ["Rb", "4c", 0.1615, 0.7143, 0.691], ["Li", "4c", 0.1291, 0.4501, 0.9804], ["B", "4c", 0.161, 0.6787, 0.2281], ["S", "4c", 0.071, 0.468, 0.2257], ["S", "4c", 0.15, 0.8643, 0.3512], ["S", "4c", 0.2381, 0.1941, 0.907]], "relaxed_in": "r²SCAN+rVV10", "starting_structure": "a guess, made by putting other elements into another crystal's structure, and relaxing or resizing it with learned potentials"}, "values": {"refractive_index_at_long_wavelengths": 1.88, "electronic_permittivity": 3.54, "refractive_index_at_589_nm": 1.94, "refractive_index_at_589_nm_by_polarisation": {"at 47° from a": 1.82, "along b": 1.98, "at 31° from c": 2.01}, "birefringence_at_long_wavelengths": 0.16, "birefringence_at_589_nm": 0.185, "abbe_number": 22, "onset_of_direct_absorption_at_1_per_μm_eV": 4.24, "onset_above_band_gap_eV": 0.16, "onset_of_direct_absorption_at_10_per_μm_eV": 4.75, "direct_absorption_at_589_nm_per_μm": 0, "efficiency_of_an_ideal_solar_cell_0.5_μm_thick_by_direct_absorption_percent": 0.0}, "ground_state": {"method": "r²SCAN+rVV10", "program": "dft", "energy_above_hull_meV_per_atom": 0, "magnetic_order": "none"}, "notes_on_the_results": {"notes": ["Every transition is moved up by 0.72 eV, which makes the least direct gap 4.13 eV, as in HSE06. The band gap in HSE06 is 4.07 eV, and without phonons nothing is absorbed between the two.", "The transition across r²SCAN+rVV10's least direct gap, at a point near k = (0, 0.67, 0), is weak: its Kane energy 2|p|²/m is 0.03 eV, as a mean over polarisations. The first transition at that point whose mean Kane energy is 1 eV or more lies 0.89 eV higher.", "Some polarisation reaches 1 per μm at 4.19 eV, and at 4.44 eV all of them do, a spread of 0.25 eV. The first polarisation lies at 36° from c and the last at 32° from a, 37° apart. In between, the strongest absorption falls back to 1.4 per μm, at 4.33 eV.", "Up to 11 eV, the mean ε₂, smoothed by 0.1 eV, has peaks of 4.9 at 5.1 eV, 4.9 at 8.0 eV and 4.8 at 9.2 eV.", "The onsets share the error of HSE06's gap. In our tests on crystals other than halides to which it gave 4 to 6 eV, HSE06 missed 14 measured band gaps by 0.4 eV on average, nearly always too narrow, and 28 edges of absorption by as much, either way."]}, "run_times": {"this_property": ["HSE06 single point with band energies (14 atoms, 18 k-points, bands at 5 k-points): 19 s on 16 vCPUs (AMD EPYC).", "r²SCAN+rVV10 single point with independent-particle optics (14 atoms, 48 k-points, 106 bands, k·p interpolation between the k-points): 58 s on 4 vCPUs (Intel Xeon).", "r²SCAN+rVV10 single point with independent-particle optics (14 atoms, 48 k-points, 1 k-point for the optics, 29 empty bands): 50 s on 4 vCPUs (Intel Xeon).", "Together these used 12 vCPU-minutes."]}}